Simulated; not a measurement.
{"formula": "RbK2CmV2O8", "space_group": "P-3m1", "property": "refractive index and optical absorption", "method": {"name": "r²SCAN by independent particles, moved to HSE06's gap, without excitons, local fields, phonons or spin–orbit coupling", "program": "dft", "known_error": "We have no test on magnets, and in our tests on 54 other crystals with direct gaps over 1.2 eV, it missed the refractive index measured below the gap by 3% on average."}, "notes": ["In a magnet one shift for all transitions is crude, and those within an ion's own shell, which colour many such crystals, are missing. If p, d or f levels of Cm form a band edge, spin–orbit coupling mixes them, which can brighten a weak or forbidden transition, though not one that parity forbids. r²SCAN misplaces the f levels of Cm, so the transitions from or to them are unreliable.", "Spin–orbit coupling, which is left out, narrows the band gap by an estimated 0.53 eV, and may move the onsets by as much.", "The onsets share the error of HSE06's gap. We have no test on such magnets, and in our tests on four magnetic dioxides of actinides HSE06 missed the measured gap by 0.3 eV on average.", "The remaining notes are on the crystal's structure and ground state.", "Nearly all the compounds of Cm from which the hull is built are copies of like elements' compounds, so a missing competing phase is likelier than usual.", "The gap in r²SCAN is typically 20 to 30% too narrow, by our tests.", "With spin–orbit coupling a gap in r²SCAN is usually too narrow, so it needn't be nearer the real one than the gap without.", "r²SCAN can choose the wrong magnetic order, or give one to a crystal that really has none."], "caution": "Some of these results are doubtful; see the notes after them.", "structure": {"cell": {"a": 6.021, "c": 7.688}, "sites": [["Rb", "1a", 0, 0, 0], ["K", "2d", "1/3", "2/3", 0.3105], ["Cm", "1b", 0, 0, 0.5], ["V", "2d", "1/3", "2/3", 0.7608], ["O", "2d", "1/3", "2/3", 0.9753], ["O", "6i", 0.1777, 0.8223, 0.6808]], "relaxed_in": "r²SCAN", "starting_structure": "a guess, made by putting other elements into another crystal's structure, with its cell estimated from like compounds, by learned potentials and a fit to DFT's volumes"}, "values": {"refractive_index_at_long_wavelengths": 1.84, "electronic_permittivity": 3.38, "refractive_index_at_589_nm": 1.88, "refractive_index_at_589_nm_by_polarisation": {"across c": 1.86, "along c": 1.91}, "birefringence_at_long_wavelengths": 0.051, "birefringence_at_589_nm": 0.051, "abbe_number": 29, "onset_of_direct_absorption_at_1_per_μm_eV": 4.77, "onset_above_band_gap_eV": 0.21, "onset_of_direct_absorption_at_10_per_μm_eV": 4.92, "direct_absorption_at_589_nm_per_μm": 0, "efficiency_of_an_ideal_solar_cell_0.5_μm_thick_by_direct_absorption_percent": 0.0}, "ground_state": {"method": "r²SCAN", "program": "dft", "energy_above_hull_meV_per_atom": 10, "magnetic_order": "antiferromagnetic"}, "notes_on_the_results": {"notes": ["Every transition is moved up by 1.62 eV, which makes the least direct gap 4.73 eV, as in HSE06. The band gap in HSE06 is 4.56 eV, and without phonons nothing is absorbed between the two.", "The transition across r²SCAN's least direct gap is weak: its Kane energy 2|p|²/m is 0.15 eV, as a mean over polarisations (0.22 across c and 0.01 along c). That is summed over the 2 transitions within about 0.03 eV of the lowest. The first transition at that point whose mean Kane energy is 1 eV or more lies 0.31 eV higher.", "The polarisations' onsets lie close together: their spread, from where one reaches 1 per μm to where all do, is 0.06 eV.", "Up to 12 eV, the mean ε₂, smoothed by 0.1 eV, has peaks of 2.1 at 5.2 eV, 4.3 at 6.4 eV and 4.5 at 8.9 eV.", "The order of its spins splits polarisations that the given structure makes alike, so the spread of the onsets is unsure, and the birefringence may owe something to that order."]}, "run_times": {"this_property": ["HSE06 single point with band energies (28 atoms, 24 k-points, bands at 4 k-points, spin-polarised): 7.2 min on 32 vCPUs (Intel Xeon).", "r²SCAN single point with independent-particle optics, 2 runs (28 atoms, 72 k-points, spin-polarised): 37 s (1 k-point for the optics, 92 empty bands) and 49 min (141 empty bands, k·p interpolation between the k-points) on 16 vCPUs (Intel Xeon).", "Together these used 17 vCPU-hours."]}}